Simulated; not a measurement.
{"formula": "RbAgScCl5", "space_group": "C2/c", "property": "band gap", "method": {"name": "HSE06, without phonons or spin–orbit coupling, but for the values that name the coupling", "program": "dft"}, "structure": {"cell": {"a": 8.108, "b": 11.925, "c": 9.434, "beta": 105.73}, "sites": [["Rb", "4e", 0, 0.3477, 0.25], ["Ag", "4e", 0, 0.6675, 0.25], ["Sc", "4a", 0, 0, 0], ["Cl", "4e", 0, 0.071, 0.25], ["Cl", "8f", 0.1003, 0.1892, 0.5867], ["Cl", "8f", 0.1965, 0.4406, 0.9646]], "relaxed_in": "r²SCAN+rVV10", "starting_structure": "a calculated one from the Alexandria database"}, "values": {"band_gap_eV": 4.13, "gap_type": "direct", "valence_top_at": "Γ", "conduction_bottom_at": "Γ", "least_direct_gap_eV": 4.13, "band_gap_with_spin_orbit_eV": 4.11}, "ground_state": {"method": "r²SCAN+rVV10", "program": "dft", "energy_above_hull_meV_per_atom": 44, "band_gap_eV": 2.93, "magnetic_order": "none"}, "notes_on_the_results": {"notes": ["The gap with spin–orbit coupling is HSE06's, less the 0.02 eV that the coupling takes from the gap in r²SCAN on this structure."], "on_the_method": {"known_error": "In our tests on ten ionic halides to which it gave 4 to 6 eV, HSE06 was 1.1 to 2.6 eV narrower than the measured band gap."}}, "run_times": {"this_property": ["HSE06 single point with band energies (16 atoms, 24 k-points, bands at 2 k-points): 19 s on 16 vCPUs (Intel Xeon).", "r²SCAN single point (16 atoms, 24 k-points): 17 s on 4 vCPUs (Intel Xeon).", "r²SCAN single point (16 atoms, 100 k-points): 10 s on 16 vCPUs (Intel Xeon).", "r²SCAN single point with band energies (16 atoms, 24 k-points, bands at 55 k-points): 9 s on 16 vCPUs (Intel Xeon).", "r²SCAN single point with band energies (16 atoms, 24 k-points, bands at 5 k-points): 25 s on 4 vCPUs (Intel Xeon).", "r²SCAN+SOC single point with band energies (16 atoms, 24 k-points, with a search for the band edges over many further k-points): 29 s on 16 vCPUs (Intel Xeon).", "Together these used 21 vCPU-minutes.", "Of these, the runs added for a study of the band edges with spin–orbit coupling (methods run: r²SCAN, r²SCAN+SOC) used 16 vCPU-minutes.", "A calculation may also rest on runs that weren't added for it."]}}